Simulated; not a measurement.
{"formula": "KH4F5", "space_group": "I4_1/a", "property": "point defect", "of": {"defect": "Na on K's site"}, "method": {"name": "r²SCAN supercell at one k-point, searched from several starting structures in PBEsol, corrected for its size, and set against HSE06's band edges", "program": "VASP 6.6.1, with our DFT code for the band edges and the permittivity, and pydefect 0.10.1 for the correction"}, "notes": ["Charges from +2 to −2 were calculated, in a supercell of 100 atoms whose images lie 11.7 Å apart. There, at one mean-value k-point, away from Γ, VASP relaxed 14 defect structures with PBEsol, and then, with r²SCAN, the best at each charge that the defect held. A relaxation stops, often at its first step in the second functional, once it is predicted to gain under 4 meV more in the first or 8 meV in the second, and that gain is counted. One that runs out of steps may have up to 50 meV left. The size correction (after Kumagai and Oba) uses a static permittivity of 3.5 to 3.9 by axis.", "F₂ and H₂ are taken as no richer than at 1000 K and 1 bar, and all else is at 0 K.", "An electron that might trap itself beside it wasn't sought. Only the nearest neighbours are listed, so longer bonds may be left out. HSE06 often makes so wide a gap too narrow, by a few tenths of an eV or, in the widest, by over 2 eV, so levels may lie further from one edge or both than is given, and one just inside the true gap may be missed. The edges' error also passes into the formation energies of charged states, and of those with a shallow or localised carrier.", "The remaining notes are on the crystal's structure and ground state.", "The gap of a halide in r²SCAN is typically 25 to 35% too narrow, by our tests."], "caution": "Some of these results are doubtful; see the notes after them.", "structure": {"origin_choice": 2, "cell": {"a": 6.215, "c": 12.791}, "sites": [["K", "4a", 0, 0.25, 0.125], ["H", "16f", 0.1218, 0.0961, 0.6885], ["F", "4b", 0, 0.25, 0.625], ["F", "16f", 0.2045, 0.4927, 0.2714]], "relaxed_in": "r²SCAN", "starting_structure": "a measured one from the Crystallography Open Database"}, "values": {"host_band_gap_eV": 9.95, "stable_charges": [0], "transition_levels": [], "formation_energy_with_fermi_level_at_valence_band_top_eV": {"0": 0.0}, "formation_energy_with_fermi_level_in_mid_gap_eV": 0.0, "growth_for_these_energies": {"favours_the_defect": "most", "chemical_potentials_from_elements_at_0_K_eV": {"Na": -5.41, "K": -5.76}, "in_equilibrium_with": ["solid NaH₄F₅ from OQMD"]}}, "ground_state": {"method": "r²SCAN", "program": "our DFT code", "energy_above_hull_meV_per_atom": 0, "magnetic_order": "none"}, "notes_on_the_results": {"notes": ["Aligned by the mean electrostatic potential, HSE06's valence-band top lies 1.17 eV below r²SCAN's, and its conduction-band bottom 0.29 eV above r²SCAN's, whose gap is 8.48 eV with the supercell's settings. Unless it is said below, a deep level stays put while those edges move, so its depth changes by that edge's shift.", "At a charge of 0, it has 8 F at 2.46 to 2.49 Å and 8 H at 3.11 Å, where K had 8 F at 2.72 Å and 8 H at 3.29 Å. At a charge of +1 the defect has the localised hole. It is shared by two F, which close from 2.93 to 1.94 Å and hold 57% and 41% of its orbital. Two other bonds of 1.47 Å, each between one F and one H, shorten by between 0.33 and 0.41 Å.", "The following capture's numbers are only for information, and aren't settled, since the energy of one of its two charges isn't. At a charge of +1 the defect can capture an electron from the conduction-band bottom, which frees 7.05 eV. The atoms then move, by 6.4 amu^½ Å in mass-weighted distance, and give 3.54 eV to phonons, so the emission peaks at 3.52 eV. Of that relaxation, 0.56 eV is the correction for the cell's size, mostly for the ions' polarisation beyond it. The motion and its forces are only those within the cell. By the forces that set off that motion, the phonons' mean energy is 152 meV, and so the Huang–Rhys factor is 23. That makes the band 1.73 eV wide at half its height in the cold, and 1.73 eV at 300 K. The two states' parabolas cross 0.88 eV up, which is the classical barrier to capture without light. Any error in HSE06's gap passes into these energies.", "A hole traps itself beside it by 2.89 eV, and in the perfect crystal by 2.93 eV, so the defect hardly binds it, and the energy and levels at a charge of +1 aren't counted.", "These numbers aren't settled, and are only for information. With the Fermi level at the valence-band top, the formation energy came out at −2.89 eV at a charge of +1. A localised carrier's energy is from an orbital of the distorted cell without it, and moves with its band edge from r²SCAN to HSE06. Counted from the valence-band top, the runs put the level (+1/0) at 2.89 eV.", "The remaining notes are on the crystal's structure and ground state.", "Its volume ends 8% smaller than in the measured structure from which it began, which is beyond the usual error."], "on_the_method": {"known_error": "This sort of defect wasn't checked systematically, but donors' levels deeper than 0.1 eV were 0.4 eV from measured ones on average, and anion vacancies' 0.6 eV; formation energies were 0.5 eV off for Schottky and Frenkel pairs, nearly all in halides, and a like calculation of neutral oxygen vacancies was 0.8 eV off."}}, "run_times": {"this_property": ["Our DFT code, r²SCAN single point, 2 runs (20 atoms): 7 s (36 k-points) and 15 s (144 k-points) on 4 vCPUs (AMD EPYC).", "Our DFT code, HSE06 single point with band energies (20 atoms, 3×3×3 k-mesh, bands at 1 k-point): 23 s on 16 vCPUs (AMD EPYC).", "Our DFT code, r²SCAN single point with band energies (20 atoms, 75 k-points, bands at 4 k-points): 7 s on 4 vCPUs (AMD EPYC).", "Our DFT code, r²SCAN DFPT Γ-point phonons, permittivity and Born charges with their ground state (20 atoms, 36 k-points, further k-points of its own for the field's response): 20 s on 16 vCPUs (AMD EPYC).", "pydefect, finite-size charge corrections, 15 runs: 2 to 3 s each on 4 vCPUs (AMD EPYC), summing to 39 s.", "Its runs, timed or not, include those on the perfect crystal, and any on an element, but not those behind its hull of competing phases."]}}